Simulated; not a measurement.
{"formula": "TlCaBiF6", "space_group": "P-31c", "property": "Bader charges", "method": {"name": "r²SCAN, with Bader's analysis of the density", "program": "our DFT code", "known_error": "In our tests on over 100 crystals, our DFT code's and VASP's mean charges of an element differed by 0.01 e in the median, and by about 0.3 e at most, in perchlorates, where our DFT code's match a calculation with all the electrons."}, "notes": ["A Bader charge is not an oxidation state: in a salt it's usually smaller, and in an alloy it also counts how the atoms share the space.", "Our own script averages the atoms' charges, and gives any maximum of the density on a bond between two like atoms of a non-metal or metalloid to those atoms.", "The values leave out spin–orbit coupling.", "The remaining notes are on the crystal's structure and ground state.", "Without spin–orbit coupling, the gap in r²SCAN of a compound of Pb, Bi or Po can be far wider than the real one, as it is in PbTe and Bi₂Te₃.", "With spin–orbit coupling a gap in r²SCAN is usually too narrow, so it needn't be nearer the real one than the gap without."], "structure": {"cell": {"a": 6.23, "c": 10.819}, "sites": [["Tl", "2b", 0, 0, 0], ["Ca", "2c", "1/3", "2/3", 0.25], ["Bi", "2d", "2/3", "1/3", 0.25], ["F", "12i", -0.001, 0.3746, 0.6438]], "relaxed_in": "r²SCAN", "starting_structure": "a calculated one from the Alexandria database"}, "values": {"mean_charges_e": {"Tl": 0.91, "Ca": 1.68, "Bi": 2.23, "F": -0.8}, "mean_basin_volumes_Å3": {"Tl": 32.8, "Ca": 12.1, "Bi": 18.4, "F": 18.8}}, "ground_state": {"method": "r²SCAN", "program": "our DFT code", "energy_above_hull_meV_per_atom": 118, "magnetic_order": "none"}, "notes_on_the_results": {"notes": ["The basins leave out 3% of the cell, where the density is under 0.001 electrons per bohr³."]}, "run_times": {"this_property": ["Our DFT code, r²SCAN single point with Bader charges (18 atoms, 144 k-points): 28 s on 4 vCPUs (Intel Xeon)."]}}